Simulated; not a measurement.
{"formula": "ZrPd7", "space_group": "I4/mmm", "property": "orbital make-up of the electronic states", "method": {"name": "r²SCAN, with Löwdin's projections of the states", "program": "our DFT code", "known_error": "In our tests on 61 crystals, our DFT code and VASP agreed within 0.05 eV on a centre and 1 point on a share nine times in ten, but another choice of orbitals often changes a share by 10 to 60% of itself, and typically moves a centre by 0.1 eV, or by 0.3 for an early metal's d and 0.7 for a metal's p."}, "notes": ["Our DFT code projects the states on free atoms' orbitals, made orthogonal by Löwdin's method, and our own script averages over energy, so counts and shares are approximate.", "A shell's centre is the mean energy of the middle 80% of its filled states, over all its element's atoms, and its marks are the means around their 10% and 90% points. Its count includes its share of the bonds, so a formally empty shell has one too.", "Energies are from the Fermi level, and states are counted down to −12 eV, or −17 for Zr 4d. A shell may have gaps between its marks, so its centre is a mean and needn't be a level. Weight in a distant band can pull a mark far out, and the centre too.", "Densities of states are of both spins, and are converged to about 5%, except beside narrow peaks and in dips. Those at the Fermi level are averaged over about 0.1 eV, so beside a steep edge they take in its tail.", "The rest of the states lies in shells that aren't named, such as most elements' outer s, or in no orbital, as between the atoms. Most metals' empty p shells aren't projected on, so their neighbours' counts and shares take in part of that weight."], "structure": {"cell": {"a": 3.962, "c": 15.797}, "sites": [["Zr", "2a", 0, 0, 0], ["Pd", "2b", 0, 0, 0.5], ["Pd", "4e", 0, 0, 0.2512], ["Pd", "8g", 0, 0.5, 0.1244]], "relaxed_in": "r²SCAN", "starting_structure": "a calculated one from the Alexandria database"}, "values": {"filled_shells": {"Zr 4d": {"electrons_per_atom": 2.7, "centre_eV": -3.16, "lower_mark_eV": -5.0, "upper_mark_eV": -1.0}, "Pd 4d": {"electrons_per_atom": 9.3, "centre_eV": -2.64, "lower_mark_eV": -4.6, "upper_mark_eV": -0.7}}, "states_at_the_fermi_level_per_eV_per_atom": 0.7, "mean_states_per_eV_per_atom_in_ranges_from_the_fermi_level": {"−1.5 to 0 eV": 1.48, "−0.3 to 0 eV": 1.13, "0 to 0.3 eV": 0.39, "0 to 1.5 eV": 0.38}, "shares_at_the_fermi_level_percent": {"Pd 4d": 84, "Zr 4d": 4, "the rest": 12}, "states_at_the_fermi_level_per_eV_per_atom_of_its_element": {"Zr 4d": 0.24, "Pd 4d": 0.67}}, "ground_state": {"method": "r²SCAN", "program": "our DFT code", "energy_above_hull_meV_per_atom": 12, "magnetic_order": "none"}, "notes_on_the_results": {"notes": ["Within 1.5 eV of the Fermi level the density of states, per eV and atom and averaged over about 0.1 eV, is highest (1.87) at the lower end of that range. Within 1.5 eV of the Fermi level it is lowest (0.22) at +0.50 eV."]}, "run_times": {"this_property": ["Our DFT code, r²SCAN single point with density of states (8 atoms, 9×9×9 k-mesh, 17×17×17 k-mesh for the density of states): 22 s on 16 vCPUs (AMD EPYC)."]}}